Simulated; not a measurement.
{"material": "amorphous SiO₂/largely crystalline HfO₂ with an oxide layer of 75% Na and 25% Li", "family": "dipole layers between amorphous silica and largely crystalline hafnia", "design": {"dopant": "Li", "codopant": "Na", "share": 75}, "added_cations_1e14_per_cm2": {"Li": 1.81, "Na": 5.44}, "method": "Learned potentials made this structure. NEP89 quenched the two films, and PET-MAD relaxed them, and then, with every mass set to 25 u, melted the middle of the stack at 5000 K, held it at 3200 K for 4.5 ps, cooled it to 1400 K in 9 ps and then to 100 K, and relaxed it. r²SCAN at 500 eV (PAW, Γ point, dipole correction) then relaxed it for up to 12 steps, towards 0.12 eV/Å. Atoms tagged 0 stayed where the potentials put them, and those tagged 2 moved as one body. The undoped stacks' and crystalline oxides' values were calculated beforehand in the DFT code, with the same PAW files. A threshold shift is the vacuum step of a blank, which is the same stack with a layer of HfO₂, less this stack's.", "check_against_measurements": "This method missed its check: for six elements, differences between mean shifts were 0.32 V off, where 0.25 was allowed and predicting no change gives 0.44. That supports a large change's direction, and not its size. The other quantities are unchecked. No measured shift was compared for Li. No measured shift was compared for Na.", "limits": "There is no silicon channel, gate metal or fixed charge, and the layer was put at the interface by hand. The potentials have no explicit long-range electrostatics. PET-MAD's energies favour large dipoles more than r²SCAN's do, so it probably exaggerates differences between layers. The slab's free faces can set its gap. The melt's height is fixed by an assumed volume for each oxide, which the added thickness mostly repeats.", "note": "This is one small glass. Its step scatters from glass to glass by 0.6 to 1.2 V, depending on the layer, so only the mean of many is a prediction. A state's shares are as the DFT code divides it among the atoms, and another division would give other shares.", "zero_of_the_shifts": "The blank only adds HfO₂ to HfO₂, which should shift nothing, yet its vacuum step lies 0.26 ± 0.05 V from that of the stack with no layer, for an unknown cause. So the zero of these shifts is unsure by about that much, and those from the blank were mostly more negative than the measured ones.", "threshold_shift_of_all_cells_V": {"mean": -1.454, "standard_error": 0.088, "cells": 125, "mean_from_the_stack_with_no_layer": -1.189}, "r2SCAN": {"vacuum_step_hafnia_less_silica_eV": 1.106, "slab_gap_eV": 3.186, "highest_filled_state_shares": {"O": 0.95, "Si": 0.0, "Hf": 0.05, "Na": 0.0, "Li": 0.0}, "lowest_empty_state_shares": {"O": 0.69, "Si": 0.26, "Hf": 0.0, "Na": 0.04, "Li": 0.01}, "threshold_shift_V": -2.382, "largest_force_left_eV_per_angstrom": 0.073, "dopants": {"Li": {"effective_coordination_number": 3.29, "oxygen_bond_angstrom": 1.951, "share_of_its_oxygens_on_Si": 0.75, "share_of_its_oxygens_on_Hf": 0.38}, "Na": {"effective_coordination_number": 4.13, "oxygen_bond_angstrom": 2.378, "share_of_its_oxygens_on_Si": 0.52, "share_of_its_oxygens_on_Hf": 0.68}}, "Si_O_Si_bridges": 41, "oxygens_on_one_Si": 14, "O_O_bonds": 0}, "structure_from_the_learned_potentials": {"cell_angstrom": [10.5, 10.5, 28.0], "elements": "O O O O O O Si O Si Si Si O O O O O Si Si Si O O O O O O Si Si Si O O O Si O O O O Si O O O O Si O O O O Si Si O O Si Si O O Si O O O O O Si Si Si Si O O O Si O O O Si O O Hf O O Hf Hf Hf O O O Hf O O O O Hf O O O Hf O O Hf O O O O Hf O Hf O O Hf O O O O O O Hf Hf Hf O Hf Hf O O O Hf Hf O Hf O O O Hf O Hf O O O O O O O O Hf Hf O O Hf O Na Na O Li Na Li Na O O Na Na", "tags": "010001100100101110101101100111011110100001101111011100001100000110101010222211121121122122122121222111221222211122111111122211121211212121222211111111111111", "positions_angstrom": [[2.609, 7.785, 8.243], [4.269, 5.607, 11.359], [5.663, 5.964, 8.46], [4.306, 8.141, 6.295], [8.296, 1.01, 6.132], [7.137, 9.938, 9.866], [9.181, 2.353, 11.07], [8.242, 5.737, 7.455], [5.286, 4.387, 8.394], [0.834, 4.117, 12.144], [10.488, 8.053, 6.409], [6.395, 3.799, 7.385], [2.504, 5.096, 15.326], [2.153, 3.563, 5.675], [5.375, 3.745, 9.836], [1.221, 9.721, 9.491], [2.42, 3.553, 14.815], [8.825, 5.439, 5.969], [1.218, 8.129, 9.133], [3.838, 4.085, 7.732], [5.149, 1.134, 10.315], [0.792, 5.701, 12.534], [0.274, 1.742, 5.965], [6.929, 5.06, 11.401], [6.562, 1.552, 14.91], [6.728, 1.001, 6.462], [0.624, 3.317, 6.209], [6.659, 0.181, 14.042], [7.573, 7.026, 9.743], [1.347, 1.827, 9.376], [6.477, 1.127, 8.09], [5.872, 0.132, 9.257], [1.847, 3.536, 13.243], [5.418, 3.118, 12.246], [3.884, 2.859, 14.718], [6.797, 8.0, 7.479], [0.62, 3.293, 9.307], [1.538, 8.068, 5.891], [9.853, 0.628, 8.159], [2.889, 5.972, 6.22], [6.051, 10.086, 6.038], [0.07, 7.054, 11.973], [9.826, 0.814, 10.744], [4.785, 4.361, 5.315], [1.532, 2.657, 15.834], [1.266, 4.13, 10.537], [8.456, 3.774, 15.556], [0.36, 0.566, 9.474], [9.567, 6.902, 5.671], [9.524, 3.111, 9.662], [6.028, 1.759, 11.55], [7.524, 6.544, 11.303], [9.976, 4.324, 5.639], [4.895, 9.647, 8.36], [7.15, 6.618, 8.272], [6.222, 2.207, 5.478], [9.099, 6.557, 11.597], [0.954, 7.422, 10.572], [7.487, 4.775, 5.206], [0.604, 3.731, 7.763], [3.409, 4.463, 6.198], [5.507, 8.925, 7.041], [6.265, 3.812, 5.764], [5.386, 4.512, 11.303], [10.437, 8.198, 13.077], [0.049, 7.833, 8.061], [9.966, 3.188, 12.208], [2.859, 7.511, 6.66], [6.658, 7.58, 12.179], [9.984, 9.557, 6.06], [6.081, 0.542, 12.572], [9.77, 0.587, 6.552], [8.925, 3.521, 20.78], [1.932, 8.772, 20.787], [7.175, 10.186, 21.265], [3.675, 1.126, 22.794], [7.713, 7.488, 18.367], [5.71, 3.747, 14.858], [5.377, 3.9, 18.458], [5.427, 2.273, 22.368], [5.903, 7.115, 16.334], [7.115, 3.39, 16.51], [3.681, 8.817, 22.745], [5.347, 0.775, 18.799], [5.818, 0.212, 16.993], [1.928, 6.05, 20.977], [7.178, 6.377, 22.79], [0.04, 4.703, 19.139], [7.177, 4.936, 21.264], [1.928, 3.522, 20.783], [1.767, 0.172, 17.25], [5.43, 3.519, 20.781], [3.676, 10.185, 21.269], [2.974, 7.682, 17.502], [8.927, 8.77, 20.784], [9.523, 8.991, 14.806], [0.178, 6.376, 22.792], [5.426, 0.798, 20.98], [7.177, 1.127, 22.79], [0.348, 10.411, 14.902], [8.016, 6.691, 16.606], [4.947, 4.626, 16.586], [8.926, 2.274, 22.365], [3.678, 3.568, 22.739], [3.736, 10.059, 19.166], [1.929, 7.521, 22.37], [1.928, 0.8, 20.979], [0.176, 1.128, 22.792], [3.679, 6.375, 22.79], [9.199, 2.365, 15.395], [7.925, 7.482, 14.744], [4.19, 2.271, 18.231], [0.177, 10.187, 21.268], [3.678, 4.936, 21.264], [8.818, 9.106, 18.496], [8.837, 10.31, 16.699], [5.935, 7.401, 14.132], [7.544, 1.368, 16.855], [3.929, 7.557, 14.643], [5.288, 5.463, 14.038], [9.066, 4.884, 16.626], [5.428, 7.522, 22.366], [1.927, 2.273, 22.368], [0.176, 8.818, 22.743], [2.079, 9.189, 18.487], [9.599, 7.95, 16.656], [7.235, 10.167, 19.146], [8.927, 0.797, 20.977], [3.834, 6.391, 16.199], [5.426, 8.77, 20.781], [0.247, 1.199, 16.359], [9.451, 2.052, 17.885], [5.428, 6.048, 20.975], [6.816, 2.193, 18.637], [7.175, 8.819, 22.74], [5.786, 9.434, 14.544], [7.177, 3.57, 22.742], [7.168, 4.833, 19.067], [0.174, 3.569, 22.739], [0.177, 4.937, 21.265], [8.928, 7.522, 22.368], [8.928, 6.049, 20.978], [0.17, 9.602, 19.108], [8.932, 3.798, 18.704], [7.699, 4.382, 14.304], [3.595, 1.12, 16.163], [2.062, 3.672, 18.522], [3.925, 5.017, 19.127], [8.179, 0.777, 9.125], [4.54, 7.421, 10.066], [5.459, 9.056, 16.317], [5.499, 7.281, 19.042], [7.604, 2.101, 11.151], [8.191, 10.174, 13.859], [3.056, 6.027, 13.165], [8.164, 9.479, 11.708]]}, "structure_after_r2SCAN": {"cell_angstrom": [10.5, 10.5, 28.0], "elements": "O O O O O O Si O Si Si Si O O O O O Si Si Si O O O O O O Si Si Si O O O Si O O O O Si O O O O Si O O O O Si Si O O Si Si O O Si O O O O O Si Si Si Si O O O Si O O O Si O O Hf O O Hf Hf Hf O O O Hf O O O O Hf O O O Hf O O Hf O O O O Hf O Hf O O Hf O O O O O O Hf Hf Hf O Hf Hf O O O Hf Hf O Hf O O O Hf O Hf O O O O O O O O Hf Hf O O Hf O Na Na O Li Na Li Na O O Na Na", "tags": "010001100100101110101101100111011110100001101111011100001100000110101010222211121121122122122121222111221222211122111111122211121211212121222211111111111111", "positions_angstrom": [[2.609, 7.785, 8.243], [4.463, 5.516, 11.483], [5.663, 5.964, 8.46], [4.306, 8.141, 6.295], [8.296, 1.01, 6.132], [7.205, 9.889, 9.809], [9.347, 2.283, 11.112], [8.242, 5.737, 7.455], [5.286, 4.387, 8.394], [1.11, 3.951, 12.13], [10.488, 8.053, 6.409], [6.395, 3.799, 7.385], [2.927, 4.766, 15.316], [2.153, 3.563, 5.675], [5.365, 3.702, 9.818], [1.224, 9.65, 9.5], [2.837, 3.26, 14.713], [8.825, 5.439, 5.969], [1.25, 8.069, 9.123], [3.838, 4.085, 7.732], [5.252, 1.049, 10.367], [1.026, 5.533, 12.518], [0.274, 1.742, 5.965], [7.106, 4.885, 11.248], [6.85, 1.282, 14.87], [6.728, 1.001, 6.462], [0.624, 3.317, 6.209], [6.906, -0.093, 14.015], [7.64, 6.991, 9.733], [1.423, 1.748, 9.252], [6.477, 1.127, 8.09], [5.92, 0.089, 9.243], [2.178, 3.361, 13.166], [5.639, 2.972, 12.226], [4.297, 2.587, 14.557], [6.797, 8.0, 7.479], [0.729, 3.232, 9.288], [1.538, 8.068, 5.891], [9.853, 0.628, 8.159], [2.889, 5.972, 6.22], [6.051, 10.086, 6.038], [0.249, 6.825, 11.887], [9.951, 0.751, 10.743], [4.785, 4.361, 5.315], [1.975, 2.304, 15.686], [1.47, 3.996, 10.506], [8.93, 3.424, 15.447], [0.415, 0.514, 9.436], [9.567, 6.902, 5.671], [9.651, 3.068, 9.712], [6.216, 1.597, 11.571], [7.751, 6.347, 11.241], [9.976, 4.324, 5.639], [4.895, 9.647, 8.36], [7.15, 6.618, 8.272], [6.222, 2.207, 5.478], [9.337, 6.221, 11.414], [1.084, 7.258, 10.5], [7.487, 4.775, 5.206], [0.604, 3.731, 7.763], [3.409, 4.463, 6.198], [5.507, 8.925, 7.041], [6.265, 3.812, 5.764], [5.54, 4.389, 11.321], [10.571, 7.988, 12.942], [0.049, 7.833, 8.061], [10.227, 3.043, 12.228], [2.859, 7.511, 6.66], [6.963, 7.382, 12.183], [9.984, 9.557, 6.06], [6.355, 0.338, 12.534], [9.77, 0.587, 6.552], [9.576, 3.11, 20.677], [2.583, 8.362, 20.684], [7.826, 9.775, 21.162], [4.326, 0.716, 22.691], [8.286, 7.088, 18.308], [6.151, 3.441, 14.756], [6.032, 3.502, 18.328], [6.078, 1.862, 22.265], [6.338, 6.755, 16.342], [7.591, 3.081, 16.42], [4.332, 8.407, 22.642], [6.006, 0.356, 18.705], [6.492, -0.228, 16.904], [2.579, 5.64, 20.874], [7.829, 5.966, 22.686], [0.703, 4.327, 19.019], [7.828, 4.525, 21.161], [2.579, 3.112, 20.68], [2.354, -0.201, 17.105], [6.081, 3.108, 20.678], [4.327, 9.774, 21.165], [3.432, 7.284, 17.543], [9.578, 8.359, 20.68], [9.851, 8.741, 14.774], [0.83, 5.966, 22.688], [6.077, 0.388, 20.876], [7.828, 0.717, 22.687], [0.788, 10.052, 14.756], [8.513, 6.314, 16.544], [5.418, 4.236, 16.478], [9.577, 1.863, 22.262], [4.329, 3.157, 22.636], [4.374, 9.675, 19.041], [2.58, 7.111, 22.266], [2.578, 0.389, 20.876], [0.828, 0.717, 22.689], [4.33, 5.964, 22.687], [9.607, 1.97, 15.298], [8.296, 7.184, 14.72], [4.855, 1.868, 18.128], [0.828, 9.776, 21.165], [4.328, 4.525, 21.16], [9.411, 8.698, 18.426], [9.422, 9.964, 16.629], [6.305, 7.09, 14.182], [8.124, 1.038, 16.721], [4.328, 7.185, 14.758], [5.792, 5.168, 13.91], [9.604, 4.521, 16.481], [6.079, 7.112, 22.262], [2.578, 1.862, 22.264], [0.827, 8.408, 22.64], [2.668, 8.859, 18.438], [10.078, 7.578, 16.528], [7.873, 9.767, 19.065], [9.578, 0.386, 20.874], [4.273, 5.985, 16.287], [6.076, 8.36, 20.677], [0.806, 0.789, 16.266], [10.074, 1.704, 17.753], [6.079, 5.637, 20.872], [7.465, 1.786, 18.512], [7.826, 8.408, 22.637], [6.006, 9.157, 14.457], [7.828, 3.159, 22.638], [7.814, 4.434, 18.948], [0.825, 3.159, 22.635], [0.828, 4.527, 21.162], [9.579, 7.112, 22.265], [9.579, 5.638, 20.874], [0.766, 9.256, 19.004], [9.596, 3.427, 18.61], [8.168, 4.012, 14.185], [4.152, 0.866, 16.079], [2.712, 3.289, 18.448], [4.589, 4.661, 18.979], [8.212, 0.843, 9.197], [5.026, 7.474, 10.566], [5.729, 8.718, 16.282], [6.091, 6.875, 18.956], [7.769, 1.996, 11.125], [8.444, 9.912, 13.872], [3.231, 5.908, 13.287], [8.332, 9.346, 11.64]]}, "run_times": ["melt and quench of 2 cells with the learned potential PET-MAD, 64 runs (156 atoms): 2,071 to 7,393 s each on 4 vCPUs (AMD EPYC, Intel Xeon).", "r²SCAN relaxation, 126 runs (156 atoms): 105 to 1,042 s each on 16 vCPUs (AMD EPYC, Intel Xeon).", "HSE06 single point, 4 runs (156 atoms): 309 to 415 s each on 16 vCPUs (AMD EPYC)."]}